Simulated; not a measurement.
{"formula": "SrPd2Bi2", "space_group": "C2/m", "property": "band gap", "method": {"name": "HSE06, without phonons or spin–orbit coupling, but for the values that name the coupling", "program": "dft", "known_error": "In our tests HSE06 closed several narrow gaps, of up to 0.3 eV, and an optical one of 0.75 eV. A zero can also be false where the real crystal has a lower symmetry."}, "caution": "The crystal's structure or ground state is in some doubt; see the notes after the results.", "values": {"band_gap_eV": 0.0, "band_gap_with_spin_orbit_eV": 0.0}, "measured": ["Measured on SrPd2Bi2 (CaBe2Ge2 type, P4/nmm): band gap 0 eV (a metal, no gap)."], "structure": {"cell": {"a": 6.525, "b": 7.103, "c": 6.255, "beta": 117.91}, "sites": [["Sr", "2a", 0, 0, 0], ["Pd", "4h", 0, 0.2019, 0.5], ["Bi", "4i", 0.3997, 0, 0.7204]], "relaxed_in": "r²SCAN+rVV10", "starting_structure": "a calculated one from the Alexandria database"}, "ground_state": {"method": "r²SCAN+rVV10", "program": "dft", "energy_above_hull_meV_per_atom": 26, "band_gap_eV": 0.0, "band_gap_with_spin_orbit_eV": 0.0, "magnetic_order": "none"}, "notes_on_the_results": {"notes": ["When HSE06 is made self-consistent with spin–orbit coupling, there is still no gap.", "The remaining notes are on the crystal's structure and ground state.", "The crystal lies 26 meV per atom above another structure of this formula, one from the Materials Project in space group P2_1/m."]}, "run_times": {"this_property": ["HSE06 single point with band energies (5 atoms, 128 k-points, bands at 10 k-points): 29 s on 16 vCPUs (Intel Xeon).", "r²SCAN+SOC single point with band energies (5 atoms, 243 k-points, with a search for the band edges over many further k-points): 25 s on 16 vCPUs (Intel Xeon).", "HSE06+SOC single point with band energies (5 atoms, 128 k-points, bands at 5 k-points): 3.5 min on 16 vCPUs (Intel Xeon).", "r²SCAN single point, 2 runs (5 atoms): 7 s (100 k-points) and 24 s (800 k-points) on 4 vCPUs (Intel Xeon).", "r²SCAN single point with band energies (5 atoms, 360 k-points, bands at 495 k-points): 19 s on 16 vCPUs (Intel Xeon).", "Together these used 78 vCPU-minutes."]}}